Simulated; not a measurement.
{"material": "amorphous Sb₁₂Te₄₉Se₃₉", "nominal_atomic_percent": {"Sb": 12.0, "Se": 39.0, "Te": 49.0}, "how_its_cells_were_made": "A learned potential (a NEP) cooled 6 melts of about 100 atoms (starting temperature 1200 K) at 0.7 K/ps, under 0.3 GPa, and another, PET-MAD, annealed them. VASP, in r²SCAN+rVV10 without spin, then relaxed each glass's atoms and volume at 0 K. The melts were cooled under a load, which was chosen to bring six trial glasses near their measured densities. So fast a quench leaves more disorder than a real glass has, and the composition may really crystallise or unmix.", "cells": 6, "density": {"method": "The volume that VASP's r²SCAN+rVV10 gave after the learned potential's quench.", "known_error": "It was about 4% under the measured density in 32 chalcogenide glasses and films.", "g_per_cm3": 5.38}, "thermal_conductivity": {"method": "Calculated by the harmonic theory of Allen and Feldman, in r²SCAN+rVV10 without spin, by our plane-wave PAW DFT code. That relaxed each cell's atoms again at its volume, to 0.003 eV/Å, and found its force constants by perturbation theory, at 300 eV and Γ. They were interpolated to 4×4×4 wavevectors, with the long-ranged forces of the Born charges. Those forces are left out in cells 1, 2, 4, 5 and 6, where the filled and empty levels at that k-point, which may be a defect's, lie within 0.5 eV, and the levels there are smeared by 0.05 eV. A mode's diffusivity sums its couplings to the others by the heat flux, and we gave that sum's delta function a Gaussian's standard deviation of 0.28 to 0.29 meV, which is four spacings of the lower half of the modes. The modes have Bose–Einstein statistics, and the structure is frozen at every temperature. Anharmonicity, the long free paths of sound waves, any electrons' heat and a film's interfaces are left out.", "known_error": "It usually reads low, and it failed its check on changes. For about 35 chalcogenide glasses and films at room temperature, it gave a median of about 0.75 of the measured value, and 0.6 to 1.15 for eight in ten. Most bulk selenides read about 0.7, as did Ge₂Sb₂Te₅, the best-measured film, while one laboratory's films and two Te-rich glasses mostly read high. It followed the changes among bulk Ge–Ga–Se glasses, but among like tellurides it did worse than assuming none. Other temperatures are unchecked, and many such glasses soften or crystallise below 600 K.", "numerical_tests": "In tests on about ten chalcogenide cells, another k-point moved the value at 300 K by up to 4%, and the recommended 500 eV by about 1% at most. Leaving out the Born charges' forces lowered it by 2 to 6%. VASP's force constants, with our own sum, gave 7% more in one cell. Twice the atoms moved GeSe₂'s by −1 ± 3%.", "cautions": ["Some of these results are doubtful; see the notes after them."], "at_300_k_w_per_m_k": 0.143, "its_standard_error_over_the_cells": 0.003, "by_cell_at_300_k_w_per_m_k": {"1": 0.138, "2": 0.143, "3": 0.144, "4": 0.133, "5": 0.157, "6": 0.142}, "thermal_diffusivity_at_300_k_mm2_per_s": 0.118, "by_temperature_w_per_m_k": {"100 K": 0.134, "150 K": 0.139, "200 K": 0.141, "250 K": 0.142, "300 K": 0.143, "400 K": 0.143, "500 K": 0.143, "600 K": 0.144}, "notes_on_the_results": {"cautions": ["In cells 2, 4 and 5, some interpolated modes away from Γ are imaginary, and are left out."]}}, "minimum_thermal_conductivity": {"method": "Cahill and Pohl's formula, for comparison, with the speeds of sound from Voigt's averages of VASP's r²SCAN+rVV10 elastic constants. For those a learned potential proposed how the ions follow a strain.", "known_error": "It reads high. For about 35 chalcogenides, the value at 300 K was a median 1.3 times the measured one, and 1.1 to 2.1 for eight in ten. Such cells' Young's moduli average about 14% under the measured ones, so the speeds are probably a little low.", "longitudinal_and_transverse_speeds_km_per_s": [2.13, 1.14], "at_300_k_w_per_m_k": 0.23, "at_high_temperature_w_per_m_k": 0.24}, "thermodynamics": {"method": "Our harmonic sums over the same r²SCAN+rVV10 modes of our DFT code, at constant volume.", "known_error": "They weren't checked against measurements. They leave out anharmonicity, expansion, the glass transition and the configurational entropy.", "heat_capacity_j_per_g_k": {"100 K": 0.188, "150 K": 0.209, "200 K": 0.218, "250 K": 0.222, "300 K": 0.225, "400 K": 0.227, "500 K": 0.229, "600 K": 0.229}, "vibrational_entropy_at_300_k_j_per_k_and_mole_of_atoms": 48.7, "zero_point_energy_mev_per_atom": 18.9}, "vibrations": {"method": "Our sums over the same harmonic r²SCAN+rVV10 modes and Allen–Feldman diffusivities of our DFT code, with the cells pooled. A participation ratio is 1 where all atoms share a mode's energy equally.", "known_error": "They weren't checked against measurements. In four cells of various glasses, VASP's wavenumbers agreed within about 5 cm⁻¹ (root mean square). So small a cell describes the lowest band poorly, and overstates a localised mode's participation ratio.", "columns": ["per cent of the modes", "their mean diffusivity in mm²/s", "per cent of the conductivity at 300 K", "their mean participation ratio at Γ", "per cent of the infrared intensity at Γ, by the Born charges of cell 3"], "by_wavenumber_per_cm": {"0 to 20": [4.0, 0.423, 14.9, 0.45, 1.5], "20 to 40": [12.5, 0.256, 27.8, 0.5, 5.0], "40 to 60": [15.4, 0.177, 23.6, 0.47, 6.7], "60 to 80": [14.1, 0.124, 15.0, 0.43, 9.1], "80 to 100": [12.0, 0.086, 8.8, 0.34, 15.1], "100 to 120": [7.2, 0.051, 3.1, 0.22, 12.6], "120 to 140": [5.0, 0.031, 1.3, 0.13, 6.6], "140 to 160": [7.3, 0.033, 2.0, 0.14, 7.9], "160 to 180": [6.4, 0.026, 1.4, 0.12, 14.5], "180 to 200": [6.6, 0.021, 1.1, 0.11, 11.1], "200 to 220": [7.0, 0.017, 1.0, 0.1, 8.4], "220 to 240": [1.8, 0.003, 0.0, 0.04, 1.4], "240 to 260": [0.6, 0.001, 0.0, 0.03, 0.1], "260 to 280": [0.1, 0.0, 0.0, 0.02, 0.0]}}, "run_times": ["r²SCAN+rVV10 relaxation, perturbation theory and Allen–Feldman sums in our DFT code, 5 runs (100 atoms): 2,648 to 2,944 s each on 16 vCPUs (AMD EPYC).", "r²SCAN+rVV10 relaxation, perturbation theory with a field and Allen–Feldman sums in our DFT code (100 atoms): 2,751 s on 16 vCPUs (AMD EPYC)."]}